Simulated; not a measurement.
{"property": "adsorption energy", "adsorbate": "SiMe4", "adsorbate_name": "tetramethylsilane", "adsorbate_formula": "C4H12Si", "surface": "bare rutile TiO₂(110)", "series": ["Adsorption of trimethylsilyl compounds, Me3SiX, on bare rutile TiO₂(110), changing the group X", "Adsorption of the methylchlorosilanes on bare rutile TiO₂(110), changing the number of Cl", "Adsorption of the methylsilanes on bare rutile TiO₂(110), changing the number of methyl groups", "Adsorption of the compounds SiX4 on bare rutile TiO₂(110), changing the ligands", "Adsorption of SiMe4 on rutile TiO₂(110), changing how the surface is ended"], "definition": "The energy of the slab with one adsorbate, less those of the relaxed clean slab and the free adsorbate, so that a negative one means binding. It has no zero-point, thermal or spin–orbit term.", "method": "Plane-wave PAW DFT, with a dipole correction and Gaussian smearing of 0.01 eV, extrapolated to none. r²SCAN+rVV10 relaxed the slabs at a cutoff of 570 eV with a shifted 2×2 mesh. rev-vdW-DF2, RPBE-D3, HSE06-D3 and ωB97M-V are self-consistent single points on those structures, at 510 eV (570 for ωB97M-V). D3 is the dftd3 library's, with zero damping for RPBE and Becke–Johnson damping for HSE06. The free adsorbate is in a box, at Γ, relaxed from a conformer that the learned potential OrbMol chose. The DFT code's cutoffs are the middle of a smooth edge, and its single points have its search for lower electronic states. The slab's runs have no spin, and that with the adsorbate was tested for a magnetic state.", "slab": "The slab was cut from the bulk crystal, with 3 trilayers, of which the lowest is held. Its back has split water, which stands in for the crystal below. Its cell has 78 O, 12 H and 36 Ti, and one adsorbate on one side, which is 0.87 per nm².", "search": "The learned potential PET-MAD with D3 and another learned potential proposed poses from 240 starts and 48 further moves. DFT took a few steps in 10 trials, and went on to relax 3. The search was for the whole molecule, and didn't look for its reactions, whose products may lie much lower. Starts were put in contact, so a barrier may lie between the gas and a structure here.", "known_errors": "Against 25 measured energies of small molecules on bare MgO, TiO₂ and ZnO, r²SCAN+rVV10 passed our check. It missed them by 0.12 eV on average (20% of their mean), always binding too strongly, and changes between like cases by 0.08 eV (23%). The other methods' errors in the energies were 9% in rev-vdW-DF2, 17% in RPBE-D3, 24% in HSE06-D3 and 19% in ωB97M-V. None of those adsorbates had Si, so this case counts as unchecked. In 76 adsorptions of molecules on silicon and, less often, its oxide and nitride, mostly weak ones, the mean differences from our values corrected to CCSD(T) were 8% (0.05 eV) for r²SCAN+rVV10, 10% for rev-vdW-DF2, 12% for ωB97M-V, 15% for RPBE-D3 and 17% for HSE06-D3. In 70 random cases, two searches that were at least as thorough as this one differed by over 0.05 eV in five (by up to 1.2 eV, or about 50%), and in a sixth only one of them found a minimum with the molecule whole. So a lower structure is missed in a few per cent or more. In 25 cases, 1.3 to 2 times the area moved the energy by 0.02 eV on average (1%), and 0.19 at most. In 27 cases on nine crystalline faces, a slab half as thick again moved it by 0.01 eV on average (1%) and 0.08 at most, but on rutile TiO₂(110) the thickness moved it by up to 0.3 eV (12%).", "notes": ["Binding on this face swings with the number of layers. On the bare slab, split water is bound about 0.1 eV (8%) more strongly than the mean for six and seven layers, and NH₃ within 2% of it. The slab's highest filled level lies in its lower half, about 0.3 eV inside the upper half's gap."], "adsorption_energy_eV": {"r²SCAN+rVV10": -0.81, "rev-vdW-DF2": -0.65, "RPBE-D3": -0.82, "HSE06-D3": -0.98, "ωB97M-V": -0.87}, "agreement": "The 5 functionals agree on the sign. They span 0.33 eV, or 41% of r²SCAN+rVV10's value.", "log10_of_the_desorption_rate_per_s": {"about": "Only an estimate, which takes the binding energy for the barrier. Its prefactor of 1e16 per second is assumed, and could be off by two or three powers of ten. Each 0.1 eV of error in the energy is about another, and r²SCAN+rVV10 mostly binds too strongly, so the true rate is probably higher, and may lie outside the range. A reaction may come first.", "150 °C": {"r²SCAN+rVV10": 6, "range_over_the_functionals": [4, 8]}, "300 °C": {"r²SCAN+rVV10": 9, "range_over_the_functionals": [7, 10]}}, "in_r²SCAN+rVV10": {"geometry": {"about": "A bond here is a distance within 0.4 Å of the sum of two covalent radii, or 0.3 Å with H, and a partial one within about 0.7 Å.", "binding": "Its C is near enough to the surface's Ti for a long or partial bond.", "bonds_to_the_surface": {"adsorbate C (which had bonds to 3 H and 1 Si) to surface Ti (which had bonds to 5 O)": {"ang": [2.95], "bond_index_ICOBI": [0.06]}}, "height_of_its_lowest_C_over_the_outermost_O_ang": 1.55, "largest_move_in_the_slab_but_for_H_ang": {"O": 0.05}, "shortest_distance_to_its_periodic_images_ang": 7.5}, "parts_of_the_energy_eV": {"straining_the_slab": 0.07, "straining_the_adsorbate": 0.06, "joining_the_two_in_those_shapes": -0.94}, "rVV10's_term_within_the_whole_eV": -0.42, "bader_charges_e": {"net_on_the_adsorbate's_atoms": 0.06, "at_its_closest_bonds_before_and_after": {"adsorbate C (which had bonds to 3 H and 1 Si)": [-0.72, -0.75], "surface Ti (which had bonds to 5 O)": [2.33, 2.33]}}, "dipole_of_the_free_adsorbate_debye": 0.0, "shift_of_the_vacuum_level_on_adsorption_eV": -0.53, "other_relaxed_structures": [{"binding": "It is split into C3H9Si (bonded to the surface's O) and CH3O (with O from the slab, with no bond to the surface). Within the adsorbate 1 Si–C bond opened. Within the slab 2 Ti–O bonds opened.", "moment_muB": 2.0, "energy_from_the_same_zero_eV": 0.4}], "structure": {"about": "In Å, from the slab's nearest atom, with z along the outward normal.", "cell_ang": [[10.972, 0.0, 0.0], [3.312, 10.46, 0.0], [0.0, 0.0, 31.0]], "adsorbate": ["Si -3.08 1.72 2.68", "C -2.15 0.46 3.70", "H -1.64 -0.25 3.05", "H -2.83 -0.11 4.34", "H -1.41 0.93 4.34", "C -4.30 0.83 1.55", "H -5.06 0.27 2.09", "H -4.83 1.59 0.95", "H -3.74 0.11 0.95", "C -3.99 2.96 3.73", "H -4.73 2.48 4.37", "H -4.52 3.68 3.10", "H -3.30 3.52 4.37", "C -1.87 2.61 1.55", "H -1.35 1.86 0.94", "H -1.10 3.17 2.09", "H -2.43 3.34 0.95"], "nearest_atoms_of_the_slab": ["O 0.00 0.00 0.00", "O -2.38 -1.74 0.00", "O -3.80 5.19 0.00", "O -6.18 3.45 0.00", "Ti -1.89 2.60 -1.40", "Ti -4.28 0.85 -1.40", "O 0.03 2.49 -1.15", "O -1.42 4.47 -1.14", "O -4.76 -1.02 -1.15", "O -6.21 0.96 -1.14", "O -2.36 0.73 -1.16", "O -3.81 2.71 -1.15", "Ti 1.21 0.85 -1.07", "Ti -3.55 -2.64 -1.07", "Ti -2.62 6.09 -1.07", "Ti -7.39 2.60 -1.07", "Ti -1.17 -0.90 -1.07", "Ti -5.01 4.34 -1.07", "O 2.40 1.73 0.00", "O -4.75 -3.50 0.00", "Ti 0.48 4.34 -1.45"]}}, "orbital_levels_from_the_vacuum_eV": {"about": "A thin slab's edges differ from a thick crystal's, and may be those of either face. An empty level within 1.2 eV of the vacuum is left out.", "r²SCAN+rVV10": {"clean_slab_over_the_whole_zone": {"highest_filled": -7.53, "lowest_empty": -5.3}, "free_adsorbate": {"highest_filled": -7.26}, "clean_slab_on_the_mesh": {"highest_filled": -7.59, "lowest_empty": -5.22}, "with_the_adsorbate_on_the_mesh": {"highest_filled": -7.06, "lowest_empty": -4.67, "shares_of_those_on_the_adsorbate": [0.0, 0.0]}}, "HSE06": {"clean_slab_over_the_whole_zone": {"highest_filled": -8.26, "lowest_empty": -4.88}, "free_adsorbate": {"highest_filled": -7.92}, "clean_slab_on_the_mesh": {"highest_filled": -8.33, "lowest_empty": -4.82}, "with_the_adsorbate_on_the_mesh": {"highest_filled": -7.81, "lowest_empty": -4.3, "shares_of_those_on_the_adsorbate": [0.0, 0.0]}}}, "runs_below": "They are those on the slab with its adsorbate, and any that ran out of memory. The references' had like inputs, and are left out with their warnings. The first steps were stopped after six on purpose, which the DFT code can call a failure.", "run_times": ["relaxations with a learned potential, and not DFT (143 atoms): 50 s on one shared H100.", "search for poses with the learned potential PET-MAD-S 1.6.0 and D3 (143 atoms): 1,598 s on 16 vCPUs (AMD EPYC).", "r²SCAN+rVV10 first steps from several poses in the DFT code, 3 runs (143 atoms): 880 to 3,159 s each on 8 vCPUs (AMD EPYC, Intel Xeon).", "r²SCAN+rVV10 relaxation, 3 runs (143 atoms): 715 to 1,237 s each on 8 vCPUs (AMD EPYC, Intel Xeon).", "r²SCAN+rVV10 single point, 3 runs (143 atoms): 926 to 1,661 s each on 16 vCPUs (AMD EPYC, Intel Xeon).", "r²SCAN+rVV10 relaxation (143 atoms): 2,602 s on 16 vCPUs (Intel Xeon).", "rev-vdW-DF2 and RPBE single points (143 atoms): 89 s on 8 vCPUs (AMD EPYC).", "HSE06 single point (143 atoms): 1,943 s on 16 vCPUs (Intel Xeon).", "run in the DFT code that needed more memory: 4,237 s on 16 vCPUs (Intel Xeon).", "ωB97M-V single point (143 atoms): 2,292 s on 32 vCPUs (AMD EPYC)."]}